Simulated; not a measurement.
{"formula": "SrSn2F11", "space_group": "Cmmm", "property": "magnetic ordering temperature, exchange couplings and magnons", "method": {"name": "r²SCAN fit to collinear orders' energies, with a classical Monte Carlo", "program": "The DFT code and UppASD 6.0.2", "known_error": "Our tests had too few crystals with such spins to give its error."}, "notes": ["These values belong to the calculated collinear order, which may well not be the real one, and another order would have others.", "The couplings are from the energies of collinear orders, with the relaxed crystal held. 12 runs were made, in cells of up to 56 atoms. The k-meshes have 12 to 27 points.", "An element's sites are numbered as they come in the structure.", "The values leave out spin–orbit coupling.", "The remaining notes are on the crystal's structure and ground state.", "Where the moments lie on non-metals, the gap in r²SCAN can be far narrower than a hybrid functional's.", "r²SCAN can choose the wrong magnetic order, or give one to a crystal that really has none."], "caution": "Some of these results are doubtful; see the notes after them.", "structure": {"cell": {"a": 7.819, "b": 11.157, "c": 5.564}, "sites": [["Sr", "2a", 0, 0, 0], ["Sn", "4f", 0.25, 0.25, 0.5], ["F", "2c", 0.5, 0, 0.5], ["F", "4j", 0, 0.3065, 0.5], ["F", "16r", 0.1865, 0.1342, 0.2555]], "relaxed_in": "r²SCAN", "starting_structure": "a calculated one from the Alexandria database"}, "values": {"curie_temperature_K": null}, "ground_state": {"method": "r²SCAN", "program": "dft", "energy_above_hull_meV_per_atom": 41, "magnetic_order": "ferromagnetic", "kind_of_order_is_decided_in_this_method": false}, "notes_on_the_results": {"notes": ["No d or f shell in it has a moment of over 0.25 μB, so the model takes the atoms with the largest moments for its spins. Such moments needn't act as rigid spins, so its temperatures may be far off.", "They are fitted to E = −Σ J e·e over pairs of unit vectors, so a positive J favours parallel spins. There are 4 couplings, out to 8.8 Å, which take in those of longer bonds. Of the couplings, 2 are too small to tell from none, and taken as none. The fit misses the energies by 0.00 meV per spin, where those energies span 0.02 meV per spin. The spins are F1 1.0 μB, by the orders' net moments.", "No coupling reaches 0.01 meV, so its spins are as good as free, and there are no values.", "The remaining notes are on the crystal's structure and ground state.", "The crystal's relaxation moved far from the starting structure.", "The crystal's relaxation began in space group Ibam with 28 atoms in the primitive cell, and ended within 0.03 Å of the higher symmetry of space group Cmmm.", "The magnetic order is undecided, since the lowest states are too close to rank with confidence."]}, "run_times": {"this_property": ["r²SCAN single point, 11 runs (spin-polarised): from 14 s (28 atoms, 3×3×3 k-mesh) to 25 s (56 atoms, 12 k-points) on 16 vCPUs (AMD EPYC), summing to 3.2 min.", "r²SCAN single point (28 atoms, 3×3×3 k-mesh, spin-polarised): 24 s on 4 vCPUs (AMD EPYC).", "Together these used 54 vCPU-minutes."]}}